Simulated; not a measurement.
{"formula": "Sr2NiGe3", "space_group": "Pmm2", "property": "plasma frequency and Fermi velocity", "method": {"name": "r²SCAN", "program": "The DFT code and BoltzTraP2 26.3.1", "known_error": "In our tests on 28 metals, its plasma frequencies missed the measured ones by 13% in the median and were mostly too high, most of all in the magnets Fe and FeSn, at 1.7 and 2.6 times the measured."}, "notes": ["BoltzTraP2 interpolated the bands from 1644 irreducible k-points. The sums over the Fermi surface are at 300 K, without spin–orbit coupling. The plasma frequency is Drude's, unscreened. All electrons are taken to have one mean free path λ, which isn't calculated. Correlations that make electrons heavier are left out."], "values": {"plasma_frequency_eV": 3.36, "rms_fermi_velocity_1e5_m_per_s": 5.12, "resistivity_times_mean_free_path_1e-16_ohm_m2": 23.7, "lowest_plasma_frequency_eV": 2.38, "highest_plasma_frequency_eV": 3.91, "resistivity_times_mean_free_path_along_best_axis_1e-16_ohm_m2": 18.1, "resistivity_times_mean_free_path_along_worst_axis_1e-16_ohm_m2": 34.8}, "structure": {"cell": {"a": 4.119, "b": 4.689, "c": 7.334}, "sites": [["Sr", "1a", 0, 0, 0], ["Sr", "1c", 0.5, 0, 0.4897], ["Ni", "1b", 0, 0.5, 0.3219], ["Ge", "1b", 0, 0.5, 0.6367], ["Ge", "1d", 0.5, 0.5, 0.1801], ["Ge", "1d", 0.5, 0.5, 0.8356]], "relaxed_in": "r²SCAN", "starting_structure": "a calculated one from the Alexandria database"}, "ground_state": {"method": "r²SCAN", "program": "dft", "energy_above_hull_meV_per_atom": 22, "magnetic_order": "none"}, "notes_on_the_results": {"notes": ["The plasma frequency is 3.91 eV along a, 3.58 along c and 2.38 along b, with a root mean square of 3.36. On their own k-mesh, these sums have 0.39 states per eV and atom at the Fermi level.", "The resistivity times λ is 18.1 × 10⁻¹⁶ Ω m² along a, 23.6 along c and 34.8 along b, with a harmonic mean of 23.7.", "The remaining notes are on the crystal's structure and ground state.", "The crystal lies 22 meV per atom above another structure of this formula, one from Alexandria in space group Fmmm."]}, "run_times": {"this_property": ["r²SCAN single point with band energies (6 atoms, 300 k-points, bands at 105 k-points): 21 s on 4 vCPUs (Intel Xeon).", "r²SCAN single point with band energies, 6 runs (6 atoms, 300 k-points): from 11 s (bands at 252 k-points) to 25 s (bands at 1,644 k-points) on 16 vCPUs, summing to 92 s.", "BoltzTraP2, band interpolation and Boltzmann transport, 4 runs (6 atoms, 5 bands): from 4 s (105 irreducible k-points) to 20 s (1,644 irreducible k-points) on 4 vCPUs (Intel Xeon), summing to 33 s.", "Together these used 28 vCPU-minutes."]}}